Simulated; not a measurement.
{"formula": "Pd4Te", "space_group": "Fdd2", "property": "optical response and colour of a metal", "method": {"name": "r²SCAN", "program": "dft", "known_error": "In our tests on 21 metals, its reflectance near 633 nm missed the measured one by 4 percentage points in the median, but by 19 to 28 in copper, TiN and AuAl₂, and in an earlier test by 38 in VN."}, "notes": ["The spectrum is that of independent particles, without local fields or spin–orbit coupling. The free electrons' damping isn't calculated, but taken as 0.1 eV. The transitions between bands are smeared by 0.1 eV, and their lifetimes, which would smooth peaks and dips, are left out.", "A reflectance is a flat surface's at normal incidence, and the colour is that of its mirror reflection in daylight. They and ε are means over polarisations. The film is free-standing and has that mean ε, and the sunlight is AM1.5G. The sphere is far smaller than the wavelength, and a value for a range is a mean over photon energy.", "The lowest plasmon is taken as the first energy at which ε₁ rises through zero with an ε₂ under 2, or under 5 if that zero is sharp."], "structure": {"cell": {"a": 9.71, "b": 13.206, "c": 5.167}, "sites": [["Pd", "16b", 0.0548, 0.1977, 0], ["Pd", "16b", 0.0553, 0.1051, 0.5153], ["Te", "8a", 0, 0, 0.0886]], "relaxed_in": "r²SCAN", "starting_structure": "a calculated one from the Alexandria database"}, "values": {"unscreened_plasma_energy_of_free_electrons_eV": 3.45, "least_unscreened_plasma_energy_over_polarisations_eV": 2.98, "polarisation_of_plasmon_and_onset": "along c", "lowest_plasmon_eV": null, "interband_onset_eV": null, "reflectance_percent": {"450 nm": 51, "550 nm": 58, "633 nm": 58, "650 nm": 58}, "permittivity_at_633_nm": {"ε1": -3.2, "ε2": 21}, "interband_ε2": {"0.5 eV": 77, "0.75 eV": 59, "1 eV": 45, "1.25 eV": 31, "1.5 eV": 24, "2 eV": 21, "3 eV": 12, "5 eV": 5.6}, "plasmonic_quality_−ε1/ε2_at_633_nm": 0.15, "colour_CIELAB": {"L*": 80, "a*": -2, "b*": 6, "C*": 6}, "sunlight_absorbed_by_an_opaque_piece_percent": 39, "daylight_through_a_10_nm_film_percent": 24, "width_of_hyperbolic_range_eV": 0.0, "absorption_of_a_small_sphere_in_water_um2_per_um3": {"400 to 700 nm": 18, "700 to 1350 nm": 5.0}, "mean_interband_ε2_from_800_to_2500_nm": 45}, "ground_state": {"method": "r²SCAN", "program": "dft", "energy_above_hull_meV_per_atom": 49, "magnetic_order": "none"}, "notes_on_the_results": {"notes": ["The free electrons' plasma energy is 3.45 eV (3.0 along a, 3.1 along b and 4.1 along c). The plasmon is given for light polarised along c, where the crystal conducts best. That polarisation's ε₁ first rises through zero at 5.54 eV, but with an ε₂ of 4.8 that is too damped to count as a plasmon. With such a loss a zero counts only if its width is under a fifth of its energy, and this one's width is 4.33 eV. That polarisation has no plasmon up to 24 eV.", "For light polarised along c, the ε₂ of the transitions between bands is already over 1 at 0.3 eV, the lowest energy that is looked at, so no onset is given.", "At 633 nm, depending on the polarisation, it reflects 57% along a, 59% along b and 57% along c, a contrast of 2 points.", "The absorption of a small sphere of it in water has no strong, clear peak between 0.5 and 5 eV, but rises to 80 μm² per μm³ by 5 eV. The sphere's plasmon needs ε₁ near −3.5 and a small ε₂.", "From 5.21 eV to 5.87 eV, ε₁ is negative for one polarisation and positive for another, and that is the widest of several such stretches. But to count as hyperbolic it has to be larger in size than ε₂ in both, and no such range is 0.05 eV wide. Within that stretch it comes nearest at 5.36 eV, where ε is 0.49 + 4.8i along a, −0.53 + 5.3i along b and −0.40 + 4.8i along c.", "The remaining notes are on the crystal's structure and ground state.", "Another structure of this formula, one built by analogy with a form of Pd₄Se, in space group P-42_1c, lies 8 meV per atom below the crystal."]}, "run_times": {"this_property": ["r²SCAN single point with independent-particle optics (10 atoms, 480 k-points, 90 empty bands): 79 min on 4 vCPUs (AMD EPYC)."]}}